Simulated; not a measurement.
{"formula": "Ca5As2OS", "space_group": "Cmc2_1", "property": "elastic stiffness", "method": {"name": "r²SCAN, from the stresses under strains of about 1% with the atoms relaxed, at 0 K", "program": "dft", "known_error": "In our tests of r²SCAN on semiconductors and insulators without moments, the bulk modulus was typically 6% from the measured one (167 crystals), and the shear modulus 4%, mostly too high (57)."}, "notes": ["The constants are the independent ones, in Voigt's notation, with x along a and y in the plane of a and b.", "The first three moduli are a polycrystal's, as Hill's means of Reuss's and Voigt's bounds, and they give the sound speeds and the Debye temperature. The hydrostatic bulk modulus is a single crystal's, in the limit of zero pressure. The minimum conductivity is Cahill's estimate of what vibrations alone would carry in the same solid fully disordered, at high temperature, and isn't the crystal's.", "An elastically stable crystal can still have unstable vibrations.", "The remaining notes are on the crystal's structure and ground state.", "The gap in r²SCAN is typically 20 to 30% too narrow, by our tests."], "values": {"bulk_modulus_GPa": 42.9, "shear_modulus_GPa": 28.2, "young_modulus_GPa": 69.4, "poisson_ratio": 0.23, "elastically_stable": true, "elastic_constants_GPa": {"C11": 103, "C12": 34.3, "C13": 27.4, "C22": 65.8, "C23": 29.5, "C33": 50.8, "C44": 23.1, "C55": 45.2, "C66": 43.9}, "density_g_per_cm3": 3.17, "hydrostatic_bulk_modulus_GPa": 41.0, "bulk_modulus_bounds_GPa": [41.0, 44.7], "shear_modulus_bounds_GPa": [25.4, 31.0], "universal_anisotropy_index": 1.2, "bulk_over_shear_modulus": 1.52, "young_moduli_along_x_y_z_GPa": [81.8, 44.9, 35.9], "linear_compressibilities_along_x_y_z_per_TPa": [3.7, 7.22, 13.5], "longitudinal_sound_speed_km_per_s": 5.04, "transverse_sound_speed_km_per_s": 2.98, "mean_sound_speed_km_per_s": 3.31, "debye_temperature_K": 345, "minimum_lattice_thermal_conductivity_W_per_m_K": 0.75}, "structure": {"cell": {"a": 4.186, "b": 16.77, "c": 11.892}, "sites": [["Ca", "4a", 0, 0.0084, 0], ["Ca", "4a", 0, 0.1337, 0.2242], ["Ca", "4a", 0, 0.1705, 0.5872], ["Ca", "4a", 0, 0.212, 0.8955], ["Ca", "4a", 0, 0.4635, 0.2417], ["As", "4a", 0, 0.3663, 0.535], ["As", "4a", 0, 0.3915, 0.9102], ["O", "4a", 0, 0.0368, 0.6744], ["S", "4a", 0, 0.2969, 0.2338]], "relaxed_in": "r²SCAN", "starting_structure": "a calculated one from the Alexandria database"}, "ground_state": {"method": "r²SCAN", "program": "dft", "energy_above_hull_meV_per_atom": 93, "magnetic_order": "none"}, "run_times": {"this_property": ["r²SCAN relaxation in a fixed cell for the elastic constants, 7 runs (18 atoms, 81 k-points): from 27 s to 1.8 min (both of those: 5 steps) on 16 vCPUs, summing to 7.2 min."]}}